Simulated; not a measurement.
{"formula": "Cs2LaYSe4", "space_group": "P-3m1", "property": "effective masses", "method": {"name": "r²SCAN+rVV10 without spin–orbit coupling or phonons, as the bare bands' conductivity masses, averaged over each edge's carriers at 300 K", "program": "The DFT code and BoltzTraP2 26.3.1", "known_error": "In our tests against HSE06 with spin–orbit coupling, r²SCAN's mean masses were 8% off for the electrons of 12 semiconductors and 13% off for the holes of nine, which were mostly too light."}, "notes": ["A carrier's mass is the harmonic mean over directions.", "The distance to the next band is the least at one k-point, among the states within 0.1 eV of the edge.", "Spin–orbit coupling splits a degenerate valence top, and can make the holes' density-of-states mass lighter.", "The remaining notes are on the crystal's structure and ground state.", "The gap in r²SCAN+rVV10 is typically 20 to 30% too narrow, by our tests."], "values": {"electron_mass_mₑ": 0.58, "electron_masses_by_direction_mₑ": {"in the ab plane": 0.55, "along c": 0.64}, "electron_density_of_states_mass_mₑ": 1.3, "effective_density_of_conduction_states_at_300_K_per_cm3": 3.8e+19, "conduction_bottom_at": "M", "distance_to_the_next_conduction_band_eV": 0.26, "hole_mass_mₑ": 1.2, "hole_masses_by_direction_mₑ": {"in the ab plane": 0.85, "along c": 10}, "hole_density_of_states_mass_mₑ": 2.6, "effective_density_of_valence_states_at_300_K_per_cm3": 1.1e+20, "valence_top_at": "Γ", "distance_to_the_next_valence_band_eV": 0.0}, "structure": {"cell": {"a": 4.331, "c": 16.627}, "sites": [["Cs", "2d", "1/3", "2/3", 0.2548], ["La", "1a", 0, 0, 0], ["Y", "1b", 0, 0, 0.5], ["Se", "2d", "1/3", "2/3", 0.5906], ["Se", "2d", "1/3", "2/3", 0.8997]], "relaxed_in": "r²SCAN+rVV10", "starting_structure": "a calculated one from the Open Quantum Materials Database"}, "ground_state": {"method": "r²SCAN+rVV10", "program": "dft", "energy_above_hull_meV_per_atom": 10, "magnetic_order": "none"}, "notes_on_the_results": {"notes": ["Two bands meet at the valence top, to within 5 meV."]}, "run_times": {"this_property": ["r²SCAN+rVV10 single point with band energies, 2 runs (8 atoms, 36 k-points): 6 s (bands at 1 k-point) and 8 s (bands at 27 k-points) on 4 vCPUs (Intel Xeon).", "r²SCAN+rVV10 single point with band energies, 5 runs (8 atoms, 36 k-points): from 12 s (bands at 254 k-points) to 18 s (bands at 320 k-points) on 16 vCPUs (Intel Xeon), summing to 74 s.", "BoltzTraP2, band interpolation and Boltzmann transport (8 atoms, 7 bands, 622 irreducible k-points): 16 s on 4 vCPUs (AMD EPYC).", "Together these used 22 vCPU-minutes."]}}